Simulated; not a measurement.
{"formula": "PbNdInCl6", "space_group": "P-31c", "property": "band gap", "method": {"name": "HSE06, without phonons or spin–orbit coupling, but for the values that name the coupling", "program": "Our DFT code (and our DFT code for the ground state's spin–orbit coupling)", "known_error": "In our tests on ten halides of Tl or Pb, HSE06 without spin–orbit coupling missed the measured gap by 0.3 eV on average, either way."}, "notes": ["Real 4f levels can lie within the gap, and absorb light below it.", "In our tests on five halides of Tl or Pb, HSE06's gap with the coupling was 0.4 to 1.0 eV narrower than the measured one.", "The remaining notes are on the crystal's structure and ground state.", "Nd is calculated as trivalent, with its 4f electrons held in the core, so their moment and levels are left out. Its PAW file is pslibrary's, regenerated with an added f projector that was set by agreement with VASP."], "structure": {"cell": {"a": 7.396, "c": 12.566}, "sites": [["Pb", "2c", "1/3", "2/3", 0.25], ["Nd", "2d", "2/3", "1/3", 0.25], ["In", "2b", 0, 0, 0], ["Cl", "12i", 0.0144, 0.3727, 0.6272]], "relaxed_in": "r²SCAN+rVV10", "starting_structure": "a calculated one from the Alexandria database"}, "values": {"band_gap_eV": 4.31, "gap_type": "indirect, but nearly direct", "valence_top_at": "Γ", "conduction_bottom_at": "M", "least_direct_gap_eV": 4.33, "least_direct_gap_at": "Γ", "band_gap_with_spin_orbit_eV": 3.61, "least_direct_gap_with_spin_orbit_eV": 3.61}, "ground_state": {"method": "r²SCAN+rVV10", "program": "Our DFT code, and our DFT code for spin–orbit coupling", "energy_above_hull_meV_per_atom": 96, "band_gap_eV": 3.72, "band_gap_with_spin_orbit_eV": 3.01, "magnetic_order_without_4f_moments": "none"}, "notes_on_the_results": {"notes": ["The gap with spin–orbit coupling is HSE06's, less the 0.70 eV that the coupling takes from the gap in r²SCAN+rVV10 on this structure. That is only an estimate. The least direct gap with it is estimated in the same way. HSE06 itself wasn't run with the coupling, which the build that ran it can't add with 4f electrons in the core.", "The remaining notes are on the crystal's structure and ground state.", "The earlier builds can't add it with PAW files that hold 4f electrons in the core. The two runs' gaps are 3.03 eV with the coupling and 3.73 eV without it, and the gap that is given adds that change to the ground state's own."]}, "run_times": {"this_property": ["Our DFT code, HSE06 single point with band energies (18 atoms, 12 k-points, bands at 4 k-points): 2.9 min on 16 vCPUs (Intel Xeon)."]}}